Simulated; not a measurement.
{"material": "amorphous Ge₃₄Se₄₂Te₂₄", "nominal_atomic_percent": {"Ge": 34.0, "Se": 42.0, "Te": 24.0}, "how_its_cells_were_made": "A learned potential (a NEP) cooled 6 melts of about 100 atoms (starting temperature 1200 K) at 0.7 K/ps, under 0.3 GPa, and another, PET-MAD, annealed them. VASP, in r²SCAN+rVV10 without spin, then relaxed each glass's atoms and volume at 0 K. The melts were cooled under a load, which was chosen to bring six trial glasses near their measured densities. So fast a quench leaves more disorder than a real glass has, and the composition may really crystallise or unmix.", "cell": "Number 3 of 6. One cell's values scatter about the glass's.", "atoms_in_the_cell": {"Ge": 34, "Se": 42, "Te": 24}, "structure": {"method": "A learned potential's quench, last relaxed in r²SCAN+rVV10 by our DFT code.", "cubic_cell_side_angstrom": 14.648, "positions_angstrom": {"Ge": [[2.17, 5.28, 1.2], [11.72, 2.2, 1.83], [1.04, 7.82, 11.91], [7.57, 8.26, 6.37], [12.92, 11.43, 1.32], [1.94, 4.7, 4.85], [9.15, 7.87, 12.92], [0.66, 8.62, 1.31], [5.22, 13.47, 13.37], [6.85, 10.37, 4.26], [3.43, 10.87, 11.56], [9.68, 11.45, 11.54], [6.22, 5.81, 10.54], [1.03, 12.73, 9.65], [3.12, 10.55, 2.8], [9.84, 4.96, 11.09], [7.0, 1.67, 8.14], [8.24, 12.86, 8.65], [12.7, 9.06, 13.15], [9.87, 4.92, 0.49], [3.67, 2.29, 2.39], [3.85, 1.93, 14.63], [12.76, 3.88, 5.08], [12.05, 4.92, 7.94], [4.87, 5.86, 6.98], [13.93, 11.94, 4.56], [2.44, 0.91, 5.39], [2.29, 12.14, 6.58], [3.01, 4.86, 12.37], [5.97, 13.57, 2.66], [6.26, 4.77, 0.57], [4.66, 13.51, 9.58], [10.28, 9.89, 8.08], [10.82, 14.01, 0.34]], "Se": [[14.25, 5.43, 4.2], [12.12, 4.43, 1.17], [9.6, 1.26, 1.26], [3.23, 8.53, 11.44], [6.87, 6.12, 5.67], [5.69, 0.07, 11.37], [6.15, 13.81, 7.67], [5.03, 11.14, 13.26], [4.78, 4.0, 11.05], [9.39, 10.17, 13.5], [5.19, 7.19, 8.94], [2.6, 14.47, 8.89], [14.37, 12.99, 2.39], [9.87, 7.28, 0.46], [13.51, 11.35, 13.71], [11.38, 10.69, 10.06], [11.51, 3.69, 9.97], [3.28, 14.28, 14.42], [10.7, 12.16, 1.8], [1.53, 1.87, 3.29], [1.69, 12.37, 11.91], [12.41, 1.73, 4.05], [1.18, 5.63, 11.0], [8.82, 9.03, 4.48], [14.12, 9.27, 11.04], [6.06, 2.47, 14.2], [8.76, 8.1, 8.43], [8.06, 4.64, 9.55], [13.53, 3.09, 7.23], [9.42, 11.78, 6.89], [10.7, 7.15, 11.27], [0.92, 10.88, 8.24], [9.13, 3.88, 13.08], [4.47, 11.17, 9.45], [7.6, 11.42, 10.41], [5.88, 9.92, 6.4], [7.62, 12.61, 4.1], [14.61, 7.33, 14.05], [1.95, 10.49, 0.7], [3.65, 6.31, 14.09], [2.04, 7.32, 2.64], [2.07, 2.91, 13.33]], "Te": [[12.29, 8.93, 6.66], [4.7, 3.26, 6.76], [10.63, 0.78, 6.85], [8.35, 4.1, 2.36], [13.41, 13.92, 9.82], [1.43, 10.12, 4.81], [6.64, 7.58, 12.42], [0.28, 14.02, 6.03], [10.51, 4.96, 5.86], [7.21, 13.34, 0.38], [3.57, 13.01, 3.34], [9.53, 0.42, 9.34], [13.16, 7.2, 8.56], [8.24, 1.63, 5.72], [13.0, 9.09, 2.43], [0.11, 1.29, 11.16], [12.75, 2.21, 12.74], [1.82, 3.16, 7.19], [4.47, 4.75, 2.71], [2.75, 6.99, 6.17], [5.37, 9.28, 2.43], [13.29, 0.57, 0.31], [5.78, 1.33, 3.59], [10.14, 13.86, 12.46]]}}, "density": {"method": "The volume that VASP's r²SCAN+rVV10 gave after the learned potential's quench.", "known_error": "It was about 4% under the measured density in 32 chalcogenide glasses and films.", "g_per_cm3": 4.68}, "thermal_conductivity": {"method": "Calculated by the harmonic theory of Allen and Feldman, in r²SCAN+rVV10 without spin, by our plane-wave PAW DFT code. That relaxed the cell's atoms again at its volume, to 0.003 eV/Å, and found its force constants by perturbation theory, at 300 eV and Γ. They were interpolated to 4×4×4 wavevectors, with the long-ranged forces of the Born charges. A mode's diffusivity sums its couplings to the others by the heat flux, and we gave that sum's delta function a Gaussian's standard deviation of 0.37 meV, which is four spacings of the lower half of the modes. The modes have Bose–Einstein statistics, and the structure is frozen at every temperature. Anharmonicity, the long free paths of sound waves, any electrons' heat and a film's interfaces are left out.", "known_error": "It usually reads low, and it failed its check on changes. For about 35 chalcogenide glasses and films at room temperature, it gave a median of about 0.75 of the measured value, and 0.6 to 1.15 for eight in ten. Most bulk selenides read about 0.7, as did Ge₂Sb₂Te₅, the best-measured film, while one laboratory's films and two Te-rich glasses mostly read high. It followed the changes among bulk Ge–Ga–Se glasses, but among like tellurides it did worse than assuming none. Other temperatures are unchecked, and many such glasses soften or crystallise below 600 K.", "at_300_k_w_per_m_k": 0.146, "along_x_y_and_z_at_300_k_w_per_m_k": [0.129, 0.156, 0.153], "by_temperature_w_per_m_k": {"100 K": 0.132, "150 K": 0.14, "200 K": 0.143, "250 K": 0.145, "300 K": 0.146, "400 K": 0.147, "500 K": 0.147, "600 K": 0.148}}, "dielectric_response": {"method": "Perturbation theory in r²SCAN+rVV10 by our DFT code, on one shifted k-point, with the ions' part from the harmonic modes at Γ. One soft mode can dominate that part in a cell.", "known_error": "These weren't checked against measurements, and defect levels in a quenched cell's gap can inflate them. In 99 chalcogenide cells the electronic constant was a median 6% above that of a method in VASP, and the static one 9%. In this cell, the program warned that the k-points may be too few for this response.", "electronic_dielectric_constant": 8.8, "static_dielectric_constant": 13.8, "mean_born_charges_e": {"Ge": 2.34, "Se": -1.49, "Te": -0.71}}, "run_times": ["r²SCAN+rVV10 relaxation, perturbation theory with a field and Allen–Feldman sums in our DFT code (100 atoms): 1,257 s on 16 vCPUs (AMD EPYC)."]}